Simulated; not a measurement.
{"series": "Fluorite oxides with 2 Y on cation sites and 2 P on cation sites, in a cell of 32 formula units, stress-free", "what_changes": "the host", "about": "These values are gathered from the members' own records, and the series may have further members that aren't given here. A pair of members is compared in the methods that have both. The methods disagree on it if two put it in opposite orders, each by more than any stated margin, and it's otherwise too close to tell if one is within that margin. Signs are counted likewise. A percentage is null where the mean size is within the margin. Agreement between methods doesn't show that they're right.", "quantities": [{"quantity": "the monoclinic (P2₁/c) phase's energy over the polar phase's, in meV per formula unit", "methods_and_checks": ["DFT, from structures that the learned potential PET-MAD proposed. Each semilocal functional has its own relaxations, and any other method is a single point on those of r²SCAN+rVV10. The nearest checks against measurements follow, for r²SCAN+rVV10. The tetragonal phase's energy over the monoclinic's at 0 K, against the heats of that change in hot HfO2 and ZrO2: 28% too high on 2 values (mark 30%); the change is 98% off. This missed our marks. Whether the dopants with which one lab found a high remanent polarisation (Y, La, Sr, Ba, Nd, Sm and Er) favour polar over monoclinic HfO2, at 6.25%, more than those with a low one (Al, Ga, In, Mg, Co and Ni): 42 of 42 pairs go the right way. This met our marks. The order within either group wasn't tested. Which way HfO2's phases move with more Y, Sr, Ba, Mg or Ce, against experiment: 5 of 6 go the right way. This met our marks. The wrong one is Mg's."], "members": [{"member": "Hf0.5Zr0.5O2", "r²SCAN+rVV10": -36.6, "r²SCAN": -54.2, "PBEsol": -52.7, "LDA": -40.4, "HSE06": -68.4}, {"member": "HfO2", "r²SCAN+rVV10": -46.4, "r²SCAN": -60.1, "PBEsol": -59.9, "LDA": -51.4, "HSE06": -69.8}], "agreement": {"margin": 2.0, "all methods": {"on_each_member's_sign": {"agree": 2, "disagree": 0}, "on_each_pair's_order": {"agree": 0, "disagree": 0, "too_close_to_tell": 1}}, "r²SCAN against r²SCAN+rVV10": {"on_each_member's_sign": {"agree": 2, "disagree": 0}, "on_each_pair's_order": {"agree": 1, "disagree": 0}, "mean_difference": -15.7, "mean_absolute_difference_as_percent_of_the_mean_size": 37.7, "mean_absolute_difference_in_changes_between_members_as_percent_of_their_mean_size": 39.8}, "PBEsol against r²SCAN+rVV10": {"on_each_member's_sign": {"agree": 2, "disagree": 0}, "on_each_pair's_order": {"agree": 1, "disagree": 0}, "mean_difference": -14.8, "mean_absolute_difference_as_percent_of_the_mean_size": 35.7, "mean_absolute_difference_in_changes_between_members_as_percent_of_their_mean_size": 26.5}, "LDA against r²SCAN+rVV10": {"on_each_member's_sign": {"agree": 2, "disagree": 0}, "on_each_pair's_order": {"agree": 1, "disagree": 0}, "mean_difference": -4.4, "mean_absolute_difference_as_percent_of_the_mean_size": 10.6, "mean_absolute_difference_in_changes_between_members_as_percent_of_their_mean_size": 12.2}, "HSE06 against r²SCAN+rVV10": {"on_each_member's_sign": {"agree": 2, "disagree": 0}, "on_each_pair's_order": {"agree": 0, "disagree": 0, "too_close_to_tell": 1}, "mean_difference": -27.6, "mean_absolute_difference_as_percent_of_the_mean_size": 66.5, "mean_absolute_difference_in_changes_between_members_as_percent_of_their_mean_size": 85.7}}}, {"quantity": "the tetragonal (P4₂/nmc) phase's energy over the polar phase's, in meV per formula unit", "methods_and_checks": ["DFT, from structures that the learned potential PET-MAD proposed. Each semilocal functional has its own relaxations, and any other method is a single point on those of r²SCAN+rVV10. The nearest checks against measurements follow, for r²SCAN+rVV10. The tetragonal phase's energy over the monoclinic's at 0 K, against the heats of that change in hot HfO2 and ZrO2: 28% too high on 2 values (mark 30%); the change is 98% off. This missed our marks. Whether the dopants with which one lab found a high remanent polarisation (Y, La, Sr, Ba, Nd, Sm and Er) favour polar over monoclinic HfO2, at 6.25%, more than those with a low one (Al, Ga, In, Mg, Co and Ni): 42 of 42 pairs go the right way. This met our marks. The order within either group wasn't tested. Which way HfO2's phases move with more Y, Sr, Ba, Mg or Ce, against experiment: 5 of 6 go the right way. This met our marks. The wrong one is Mg's."], "members": [{"member": "Hf0.5Zr0.5O2", "note": "Its own record lists a doubt. The cell that is listed as tetragonal is so only on average. It has distorted with the cell's own period, and only 54% of the Hf and Zr that could have eight bonds keep them. An undistorted tetragonal phase would lie higher.", "r²SCAN+rVV10": -102.0, "r²SCAN": -97.5, "PBEsol": -94.1, "LDA": -105.5, "HSE06": -98.7}, {"member": "HfO2", "note": "Its own record lists a doubt. The cell that is listed as tetragonal is so only on average. It has distorted with the cell's own period, and only 54% of the Hf and Zr that could have eight bonds keep them. An undistorted tetragonal phase would lie higher.", "r²SCAN+rVV10": -94.3, "r²SCAN": -86.3, "PBEsol": -86.6, "LDA": -98.2, "HSE06": -87.2}], "agreement": {"margin": 2.0, "all methods": {"on_each_member's_sign": {"agree": 2, "disagree": 0}, "on_each_pair's_order": {"agree": 1, "disagree": 0}}, "r²SCAN against r²SCAN+rVV10": {"on_each_member's_sign": {"agree": 2, "disagree": 0}, "on_each_pair's_order": {"agree": 1, "disagree": 0}, "mean_difference": 6.25, "mean_absolute_difference_as_percent_of_the_mean_size": 6.4, "mean_absolute_difference_in_changes_between_members_as_percent_of_their_mean_size": 45.5}, "PBEsol against r²SCAN+rVV10": {"on_each_member's_sign": {"agree": 2, "disagree": 0}, "on_each_pair's_order": {"agree": 1, "disagree": 0}, "mean_difference": 7.8, "mean_absolute_difference_as_percent_of_the_mean_size": 7.9, "mean_absolute_difference_in_changes_between_members_as_percent_of_their_mean_size": 2.6}, "LDA against r²SCAN+rVV10": {"on_each_member's_sign": {"agree": 2, "disagree": 0}, "on_each_pair's_order": {"agree": 1, "disagree": 0}, "mean_difference": -3.7, "mean_absolute_difference_as_percent_of_the_mean_size": 3.8, "mean_absolute_difference_in_changes_between_members_as_percent_of_their_mean_size": 5.2}, "HSE06 against r²SCAN+rVV10": {"on_each_member's_sign": {"agree": 2, "disagree": 0}, "on_each_pair's_order": {"agree": 1, "disagree": 0}, "mean_difference": 5.2, "mean_absolute_difference_as_percent_of_the_mean_size": 5.3, "mean_absolute_difference_in_changes_between_members_as_percent_of_their_mean_size": 49.4}}}, {"quantity": "the polar phase's gap, in eV", "methods_and_checks": ["DFT, from structures that the learned potential PET-MAD proposed. Each semilocal functional has its own relaxations, and any other method is a single point on those of r²SCAN+rVV10. The gap counts a defect's level. The nearest checks against measurements follow. The HSE06 gap, against a film of Hf0.5Zr0.5O2: 6% too high on 1 value (mark 10%). This met our marks."], "members": [{"member": "Hf0.5Zr0.5O2", "r²SCAN+rVV10": 4.32, "r²SCAN": 4.32, "PBEsol": 3.83, "LDA": 3.83, "HSE06": 5.47}, {"member": "HfO2", "r²SCAN+rVV10": 4.73, "r²SCAN": 4.78, "PBEsol": 4.18, "LDA": 4.09, "HSE06": 5.9}], "agreement": {"margin": 0.03, "all methods": {"on_each_member's_sign": {"agree": 2, "disagree": 0}, "on_each_pair's_order": {"agree": 1, "disagree": 0}}, "r²SCAN against r²SCAN+rVV10": {"on_each_member's_sign": {"agree": 2, "disagree": 0}, "on_each_pair's_order": {"agree": 1, "disagree": 0}, "mean_difference": 0.025, "mean_absolute_difference_as_percent_of_the_mean_size": 0.6, "mean_absolute_difference_in_changes_between_members_as_percent_of_their_mean_size": 12.2}, "PBEsol against r²SCAN+rVV10": {"on_each_member's_sign": {"agree": 2, "disagree": 0}, "on_each_pair's_order": {"agree": 1, "disagree": 0}, "mean_difference": -0.52, "mean_absolute_difference_as_percent_of_the_mean_size": 11.5, "mean_absolute_difference_in_changes_between_members_as_percent_of_their_mean_size": 14.6}, "LDA against r²SCAN+rVV10": {"on_each_member's_sign": {"agree": 2, "disagree": 0}, "on_each_pair's_order": {"agree": 1, "disagree": 0}, "mean_difference": -0.565, "mean_absolute_difference_as_percent_of_the_mean_size": 12.5, "mean_absolute_difference_in_changes_between_members_as_percent_of_their_mean_size": 36.6}, "HSE06 against r²SCAN+rVV10": {"on_each_member's_sign": {"agree": 2, "disagree": 0}, "on_each_pair's_order": {"agree": 1, "disagree": 0}, "mean_difference": 1.16, "mean_absolute_difference_as_percent_of_the_mean_size": 25.6, "mean_absolute_difference_in_changes_between_members_as_percent_of_their_mean_size": 4.9}}}, {"quantity": "the barrier to uniform reversal across the cation planes, in meV per formula unit", "methods_and_checks": ["DFT, from structures that the learned potential PET-MAD proposed. Each semilocal functional has its own relaxations, and any other method is a single point on those of r²SCAN+rVV10. A barrier is its top over the starting state, so it leaves out the larger climb from any lower structure on the way. Barriers have no measured values. The nearest checks against measurements follow, for r²SCAN+rVV10. The steepest slope of a uniform reversal's energy against its polarisation, on the route where it's least, against the coercive fields along c of (111) HfO2 films with Ce, Y or Zr: 7.7 times as large on 5 values (mark 50%). This missed our marks. Films switch by nuclei and moving walls."], "members": [{"member": "Hf0.5Zr0.5O2", "note": "Its own record lists a doubt. In r²SCAN, the reversed state of the route across the cation planes distorted past our own limits for counting it as that phase, or changed its variant.", "r²SCAN+rVV10": 151.0, "PBEsol": 149.9, "LDA": 139.5, "HSE06": 182.0}, {"member": "HfO2", "note": "Its own record lists a doubt. In LDA the band across the cation planes settled on another way than in r²SCAN+rVV10, so its top (158.8 meV per formula unit) isn't counted as this route's barrier.", "r²SCAN+rVV10": 201.2, "r²SCAN": 214.3, "PBEsol": 188.6, "HSE06": 223.2}], "agreement": {"margin": 2.0, "all methods": {"on_each_member's_sign": {"agree": 2, "disagree": 0}, "on_each_pair's_order": {"agree": 1, "disagree": 0}}, "PBEsol against r²SCAN+rVV10": {"on_each_member's_sign": {"agree": 2, "disagree": 0}, "on_each_pair's_order": {"agree": 1, "disagree": 0}, "mean_difference": -6.85, "mean_absolute_difference_as_percent_of_the_mean_size": 3.9, "mean_absolute_difference_in_changes_between_members_as_percent_of_their_mean_size": 22.9}, "HSE06 against r²SCAN+rVV10": {"on_each_member's_sign": {"agree": 2, "disagree": 0}, "on_each_pair's_order": {"agree": 1, "disagree": 0}, "mean_difference": 26.5, "mean_absolute_difference_as_percent_of_the_mean_size": 15.0, "mean_absolute_difference_in_changes_between_members_as_percent_of_their_mean_size": 17.9}}}, {"quantity": "the barrier on the lowest free path found, in meV per formula unit", "methods_and_checks": ["DFT, from structures that the learned potential PET-MAD proposed. Each semilocal functional has its own relaxations, and any other method is a single point on those of r²SCAN+rVV10. A barrier is its top over the starting state, so it leaves out the larger climb from any lower structure on the way. On a free path the rows of atoms needn't reverse in step, so its barrier depends on the cell's size. The main method is r²SCAN+rVV10. The other methods have only the saddle that is highest in the main one. Barriers have no measured values. The nearest checks against measurements follow, for r²SCAN+rVV10. The steepest slope of a uniform reversal's energy against its polarisation, on the route where it's least, against the coercive fields along c of (111) HfO2 films with Ce, Y or Zr: 7.7 times as large on 5 values (mark 50%). This missed our marks. Films switch by nuclei and moving walls."], "members": [{"member": "Hf0.5Zr0.5O2", "note": "Not every route had a reversed state to search towards. Its own record lists a doubt. ", "r²SCAN": 106.4, "PBEsol": 96.2, "LDA": 96.6, "HSE06": 110.9}, {"member": "HfO2", "note": "Not every route had a reversed state to search towards. Its own record lists a doubt. In PET-MAD the free path passes through a structure 49 meV per formula unit below both polar states. The barrier that is given counts from the start, and the climb out of that structure is larger.", "r²SCAN+rVV10": 17.2, "r²SCAN": 19.8, "PBEsol": 13.3, "LDA": 10.2, "HSE06": 21.9}]}, {"quantity": "the polarisation that reverses across the cation planes, in μC/cm²", "methods_and_checks": ["DFT, from structures that the learned potential PET-MAD proposed. Each semilocal functional has its own relaxations, and any other method is a single point on those of r²SCAN+rVV10. The nearest checks against measurements follow, for r²SCAN+rVV10. The polarisation by the tetragonal route, against spontaneous ones inferred from Y-doped HfO2 films: 12% off on 3 values (mark 20%). This met our marks. That polarisation, against √3 times the remanent one of (111) HfO2 films with Ce, Y or Zr: 2.1 times as large on 5 values (mark 20%); the changes are 46% off; 2 of 2 go the right way. This missed our marks. A remanent value counts only the part of a film that is polar and switches."], "members": [{"member": "Hf0.5Zr0.5O2", "note": "Its own record lists a doubt. In r²SCAN, the reversed state of the route across the cation planes distorted past our own limits for counting it as that phase, or changed its variant.", "r²SCAN+rVV10": 81.3, "PBEsol": 81.1, "LDA": 78.5}, {"member": "HfO2", "r²SCAN+rVV10": 82.0, "r²SCAN": 83.6, "PBEsol": 82.0, "LDA": 79.6}], "agreement": {"margin": 0.3, "all methods": {"on_each_member's_sign": {"agree": 2, "disagree": 0}, "on_each_pair's_order": {"agree": 1, "disagree": 0}}, "PBEsol against r²SCAN+rVV10": {"on_each_member's_sign": {"agree": 2, "disagree": 0}, "on_each_pair's_order": {"agree": 1, "disagree": 0}, "mean_difference": -0.1, "mean_absolute_difference_as_percent_of_the_mean_size": 0.1, "mean_absolute_difference_in_changes_between_members_as_percent_of_their_mean_size": 28.6}, "LDA against r²SCAN+rVV10": {"on_each_member's_sign": {"agree": 2, "disagree": 0}, "on_each_pair's_order": {"agree": 1, "disagree": 0}, "mean_difference": -2.6, "mean_absolute_difference_as_percent_of_the_mean_size": 3.2, "mean_absolute_difference_in_changes_between_members_as_percent_of_their_mean_size": 57.1}}}]}